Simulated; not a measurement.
{"material": "amorphous Ni₆₇Ir₂₂Al₆P₅", "family": "amorphous metals", "design": {"base": "Ni", "second": "Al", "second_percent": 6, "third": "P", "third_percent": 5, "fourth": "Ir", "fourth_percent": 22}, "nominal_atomic_percent": {"Al": 6.0, "Ir": 22.0, "Ni": 67.0, "P": 5.0}, "method": "The learned potential PET-MAD-S 1.6 cooled 6 melts of about 100 atoms (starting temperature 1900 to 2100 K) at 21 to 68 K/ps, with its pressure corrected to DFT's, to 45% of their starting temperature, and then to 300 K in a few ps. r²SCAN then relaxed each glass's atoms and volume at 0 K. So fast a quench leaves more disorder than a real glass has, and the composition may really crystallise or unmix. VASP then calculated the cells in r²SCAN at one k-point, without spin. A cell counts as relaxed if no force is over 0.15 eV/Å. For the moduli, our DFT code relaxed the atoms of each cell further, to a tolerance of 0.01 eV/Å, in r²SCAN at one k-point, at VASP's volume and with spin treated as in VASP. In the cells that gave moduli, atoms moved by up to 1.27 Å, so some of the moduli are of a slightly different structure from the other values'. Our DFT code then relaxed the atoms again under each of six strains, at ±1%. A cell gives no moduli if an atom then moves by over 0.15 Å. The cells that stay elastic may be stiffer than the others. A standard error from two or three cells can be far too small. One k-point is coarse for a metal, so a finer mesh could move the moduli either way. The moduli are Voigt's averages, an upper bound. Neighbours are counted within the mean of their solid-angle shells (but within 0.4 Å of the sum of their covalent radii for a pair of B or P with B, Si, P or Ge), and their means are over the atoms. The mean bond length averages each kind of bond's median. The formation energy is from the elements' crystals and molecules, whose runs had their own cutoff and k-meshes, with no correction.", "check_against_measurements": {"summary": "Against measurements on amorphous metals, this method's mean error, and its root-mean-square error in a change, were: density 3% high and 9% (31 cases); Young's modulus 9% low and 17% (58 cases, and 2 with no value). Over amorphous materials of all sorts, they were 1% high and 2% for 50 bond lengths, and 1% high and 13% for 53 coordination numbers. No formation energy or thermal conductivity was compared. Magnetisations were compared almost only for alloys rich in Fe, Co and Ni. The spins start parallel, so a dilute alloy can keep a moment here and really be no ferromagnet, as Co₄₅Y₅₅ did, with 0.12 T. Moduli for which DFT relaxed the atoms under strain, as here, weren't compared with measurements. In those that were, a learned potential proposed how the atoms shift, which relaxes them less fully, and so gives stiffer values. So this record's method is probably further below measured moduli, on average, than that comparison shows.", "properties": {"density": {"bar": "missed, with an error in a change of 9%, against a bar of 5.5% and 80% for predicting no change", "least_change_taken_as_resolved": "10%"}, "Young's modulus": {"bar": "unchecked", "least_change_taken_as_resolved": "22%"}}}, "caution": "Some of these results are doubtful; see the notes after them.", "density_g_per_cm3": {"mean": 11.928, "standard_error": 0.033, "cells": 6}, "youngs_modulus_gpa": {"mean": 120.848, "standard_error": 6.411, "cells": 3}, "mean_coordination": {"mean": 12.013, "standard_error": 0.029, "cells": 6}, "mean_bond_length_angstrom": {"mean": 2.529, "standard_error": 0.002, "cells": 6}, "formation_energy_ev_per_atom": {"mean": -0.018, "standard_error": 0.003, "cells": 6}, "reuss_lower_bound_on_youngs_modulus_gpa": 102.303, "neighbours": {"Al": {"Al": {"number": 0.056, "median_distance_angstrom": 3.048}, "Ir": {"number": 3.0, "median_distance_angstrom": 2.607}, "Ni": {"number": 8.917, "median_distance_angstrom": 2.533}, "P": {"number": 0.167, "median_distance_angstrom": 2.944}}, "Ir": {"Al": {"number": 0.818, "median_distance_angstrom": 2.607}, "Ir": {"number": 2.182, "median_distance_angstrom": 2.663}, "Ni": {"number": 8.909, "median_distance_angstrom": 2.579}, "P": {"number": 0.417, "median_distance_angstrom": 2.354}}, "Ni": {"Al": {"number": 0.799, "median_distance_angstrom": 2.533}, "Ir": {"number": 2.925, "median_distance_angstrom": 2.579}, "Ni": {"number": 7.756, "median_distance_angstrom": 2.513}, "P": {"number": 0.582, "median_distance_angstrom": 2.293}}, "P": {"Al": {"number": 0.2, "median_distance_angstrom": 2.944}, "Ir": {"number": 1.833, "median_distance_angstrom": 2.354}, "Ni": {"number": 7.8, "median_distance_angstrom": 2.293}}}, "notes_on_the_results": {"remarks": ["2 of the 6 melts showed Bragg peaks at first, and ended amorphous only when cooled again, faster.", "Cell 1 gave no elastic constants. An atom moved by over 0.15 Å under a strain of 1%, which doesn't count as elastic.", "Cell 3 gave no elastic constants. An atom moved by over 0.15 Å under a strain of 1%, which doesn't count as elastic.", "Cell 5 gave no elastic constants. An atom moved by over 0.15 Å under a strain of 1%, which doesn't count as elastic.", "For Al–P, over half of the pairs counted lie more than 0.4 Å beyond the sum of their covalent radii, so the figures may take in near contacts as well as bonds."]}, "run_times": ["tight r²SCAN relaxation in our DFT code, 6 runs (97 to 103 atoms): 40 to 155 s each on 16 vCPUs (AMD EPYC).", "r²SCAN relaxations in our DFT code at a strain of each sign, 23 runs (97 to 103 atoms): 65 to 480 s each on 16 vCPUs (AMD EPYC, Intel Xeon)."]}